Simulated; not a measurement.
{"formula": "K2PuZrTe4", "space_group": "P2/m", "property": "plasma frequency and Fermi velocity", "method": {"name": "r²SCAN+rVV10", "program": "The DFT code and BoltzTraP2 26.3.1", "known_error": "In our tests on 28 metals, its plasma frequencies missed the measured ones by 13% in the median and were mostly too high, most of all in the magnets Fe and FeSn, at 1.7 and 2.6 times the measured."}, "notes": ["BoltzTraP2 interpolated the bands from 6124 irreducible k-points. The sums over the Fermi surface are at 300 K, without spin–orbit coupling. The plasma frequency is Drude's, unscreened. All electrons are taken to have one mean free path λ, which isn't calculated. Correlations that make electrons heavier are left out.", "In reality an actinide's 5f bands are much changed by spin–orbit coupling and by correlation, which are left out, so these figures are only a rough guide wherever those bands reach the Fermi level.", "These are the figures of the magnetic order that is given, and can change much with that order.", "The remaining notes are on the crystal's structure and ground state.", "A partly filled 5f shell has several states in r²SCAN, and a calculation can end in one that is up to 0.1 eV per atom above the lowest, with another gap and another ranking of the magnetic orders. In our tests, r²SCAN's volumes for metals with moments on plutonium ran from 6% too small to 10% too large.", "The ground state's moments on plutonium are the spins alone, without the orbital moments that spin–orbit coupling brings. The real moments on plutonium, and their order, may be quite different, and in many such metals they vanish.", "DFT can miss strong correlation in the 5f bands of plutonium, so the real states at the Fermi level may be quite different.", "r²SCAN+rVV10 can give a metal moments that are too large, or that the real one lacks, and can choose the wrong order."], "caution": "Some of these results are doubtful; see the notes after them.", "structure": {"cell": {"a": 7.579, "b": 4.359, "c": 8.56, "beta": 106.89}, "sites": [["K", "1a", 0, 0, 0], ["K", "1e", 0.5, 0.5, 0], ["Pu", "1f", 0, 0.5, 0.5], ["Zr", "1g", 0.5, 0, 0.5], ["Te", "2m", 0.2545, 0, 0.7148], ["Te", "2n", 0.2793, 0.5, 0.2933]], "relaxed_in": "r²SCAN+rVV10", "starting_structure": "a calculated one from the Alexandria database"}, "values": {"plasma_frequency_eV": 1.35, "rms_fermi_velocity_1e5_m_per_s": 2.2, "resistivity_times_mean_free_path_1e-16_ohm_m2": 64.5, "lowest_plasma_frequency_eV": 0.07, "highest_plasma_frequency_eV": 1.69, "resistivity_times_mean_free_path_along_best_axis_1e-16_ohm_m2": 40.1, "resistivity_times_mean_free_path_along_worst_axis_1e-16_ohm_m2": null}, "ground_state": {"method": "r²SCAN+rVV10", "program": "dft", "energy_above_hull_meV_per_atom": 16, "magnetic_order": "antiferromagnetic", "kind_of_order_is_decided_in_this_method": false}, "notes_on_the_results": {"notes": ["The plasma frequency is 1.69 eV along a, 1.63 along b and 0.07 normal to the ab plane, with a root mean square of 1.35. On their own k-mesh, these sums have 0.49 states per eV and atom at the Fermi level.", "The resistivity times λ is 40.1 × 10⁻¹⁶ Ω m² along a, 46.4 along b and 22000 normal to the ab plane, with a harmonic mean of 64.5. A product of over 999 isn't given as a value, since it is only rough, and the k-mesh's noise can make it far too low.", "A plasma frequency under 0.2 eV may be mostly the k-mesh's noise.", "The remaining notes are on the crystal's structure and ground state.", "The magnetic order is undecided, since the lowest states are too close to rank with confidence."]}, "run_times": {"this_property": ["r²SCAN+rVV10 single point with band energies, 25 runs (16 atoms, 168 k-points, spin-polarised): from 2.4 min (bands at 395 k-points) to 19 min (bands at 320 k-points) on 16 vCPUs, summing to 3.5 h.", "BoltzTraP2, band interpolation and Boltzmann transport, 5 runs (16 atoms, 14 bands): from 3 s (44 irreducible k-points) to 25 s (2,172 irreducible k-points) on 4 vCPUs, summing to 38 s.", "BoltzTraP2, band interpolation and Boltzmann transport (16 atoms, 14 bands, 6,124 irreducible k-points): 85 s on 32 vCPUs (AMD EPYC).", "Together these used 57 vCPU-hours."]}}